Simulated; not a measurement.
{"formula": "ErWO4Cl", "space_group": "C2/m", "property": "Bader charges", "method": {"name": "r²SCAN, with Bader's analysis of the density", "program": "our DFT code", "known_error": "In our tests on ten compounds of lanthanides with 4f in the core, our DFT code's charge on the lanthanide was 0.03 to 0.08 e higher than VASP's, and no other element's differed by more."}, "notes": ["Sites are numbered by element in the order of the structure's list, and are given only where an element's atoms differ by 0.05 e or more.", "A Bader charge is not an oxidation state: in a salt it's usually smaller, and in an alloy it also counts how the atoms share the space.", "Our own script averages the atoms' charges, and gives any maximum of the density on a bond between two like atoms of a non-metal or metalloid to those atoms.", "The values leave out spin–orbit coupling.", "The remaining notes are on the crystal's structure and ground state.", "Er is calculated as trivalent, with its 4f electrons held in the core, so their moment and levels are left out. Its PAW file is pslibrary's, regenerated with an added f projector that was set by agreement with VASP.", "The gap in r²SCAN is usually too narrow, but the 4f levels that are left out, above all Pr's and Tb's, can really lie inside a wide gap, and make the real one narrower still.", "The ground state's values with spin–orbit coupling are our DFT code's without it, plus the changes that VASP finds in r²SCAN, since our DFT code can't add it with our PAW files that hold 4f electrons in the core."], "values": {"mean_charges_e": {"Er": 2.28, "W": 3.0, "O": -1.14, "Cl": -0.74}, "charges_of_unlike_sites_e": {"O1": -1.09, "O2": -1.12, "O3": -1.16}, "mean_basin_volumes_Å3": {"Er": 12.7, "W": 11.4, "O": 15.8, "Cl": 30.3}}, "structure": {"cell": {"a": 10.194, "b": 7.182, "c": 6.809, "beta": 107.72}, "sites": [["Er", "4i", 0.2231, 0, 0.1133], ["W", "4i", 0.3632, 0, 0.733], ["O", "4i", 0.2971, 0, 0.463], ["O", "4i", 0.4549, 0, 0.1928], ["O", "8j", 0.2015, 0.3079, 0.156], ["Cl", "4i", 0.0095, 0, 0.7653]], "relaxed_in": "r²SCAN", "starting_structure": "a calculated one from the Materials Project"}, "ground_state": {"method": "r²SCAN", "program": "our DFT code", "energy_above_hull_meV_per_atom": 0, "magnetic_order_without_4f_moments": "none"}, "run_times": {"this_property": ["Our DFT code, r²SCAN single point with Bader charges (14 atoms, 180 k-points): 10 s on 16 vCPUs (AMD EPYC)."]}}